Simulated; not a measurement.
{"material": "amorphous SiO₂/largely crystalline HfO₂ with an oxide layer of 75% B and 25% Pm", "family": "dipole layers between amorphous silica and largely crystalline hafnia", "design": {"dopant": "B", "codopant": "Pm", "share": 25}, "added_cations_1e14_per_cm2": {"B": 5.44, "Pm": 1.81}, "method": "Learned potentials made this structure. NEP89 quenched the two films, and PET-MAD relaxed them, and then, with every mass set to 25 u, melted the middle of the stack at 5000 K, held it at 3200 K for 4.5 ps, cooled it to 1400 K in 9 ps and then to 100 K, and relaxed it. r²SCAN in our DFT code at 500 eV (PAW, Γ point, dipole correction) then relaxed it for up to 12 steps, towards 0.12 eV/Å. Atoms tagged 0 stayed where the potentials put them, and those tagged 2 moved as one body. The undoped stacks' and crystalline oxides' values were calculated beforehand in our DFT code, with the same PAW files. A threshold shift is the vacuum step of a blank, which is the same stack with a layer of HfO₂, less this stack's. The learned potential is poor for open 4f shells, so it melted La in place of Pm, and only the DFT relaxation tells the two apart. There Pm is trivalent, with its 4f electrons held in the core, so their levels are left out of the gap.", "check_against_measurements": "This method missed its check: for six elements, differences between mean shifts were 0.32 V off, where 0.25 was allowed and predicting no change gives 0.44. That supports a large change's direction, and not its size. The other quantities are unchecked. No measured shift was compared for B. No measured shift was compared for Pm.", "limits": "There is no silicon channel, gate metal or fixed charge, and the layer was put at the interface by hand. The potentials have no explicit long-range electrostatics. PET-MAD's energies favour large dipoles more than r²SCAN's do, so it probably exaggerates differences between layers. The slab's free faces can set its gap. The melt's height is fixed by an assumed volume for each oxide, which the added thickness mostly repeats.", "note": "This is one small glass. Its step scatters from glass to glass by 0.6 to 1.2 V, depending on the layer, so only the mean of many is a prediction. A state's shares are as our DFT code divides it among the atoms, and another division would give other shares.", "caution": "Some of these results are doubtful; see the notes after them.", "zero_of_the_shifts": "The blank only adds HfO₂ to HfO₂, which should shift nothing, yet its vacuum step lies 0.26 ± 0.05 V from that of the stack with no layer, for an unknown cause. So the zero of these shifts is unsure by about that much, and those from the blank were mostly more negative than the measured ones.", "threshold_shift_of_all_cells_V": {"mean": -0.311, "standard_error": 0.077, "cells": 128, "mean_from_the_stack_with_no_layer": -0.047}, "r2SCAN": {"vacuum_step_hafnia_less_silica_eV": -1.356, "slab_gap_eV": 4.338, "highest_filled_state_shares": {"O": 0.95, "Si": 0.01, "Hf": 0.03, "B": 0.01, "Pm": 0.0}, "lowest_empty_state_shares": {"O": 0.39, "Si": 0.0, "Hf": 0.61, "B": 0.0, "Pm": 0.0}, "threshold_shift_V": -0.228, "largest_force_left_eV_per_angstrom": 0.074, "dopants": {"B": {"effective_coordination_number": 2.98, "oxygen_bond_angstrom": 1.369, "share_of_its_oxygens_on_Si": 0.4, "share_of_its_oxygens_on_Hf": 0.33}, "Pm": {"effective_coordination_number": 4.64, "oxygen_bond_angstrom": 2.326, "share_of_its_oxygens_on_Si": 0.3, "share_of_its_oxygens_on_Hf": 0.5}}, "Si_O_Si_bridges": 44, "oxygens_on_one_Si": 8, "O_O_bonds": 0}, "structure_from_the_learned_potentials": {"cell_angstrom": [10.5, 10.5, 29.0], "elements": "O O Si O O O O Si O O O Si O O O Si O Si Si O O O O O O O Si O Si Si O O O Si O O Si O Si O Si O O O O Si O O Si O Si O O O O Si O O Si O O Si Si O O Si Si O Si Si O O O Hf O Hf O Hf Hf Hf Hf Hf O O O O O Hf O O O O O O O Hf O Hf O Hf O Hf O O Hf O Hf O Hf O O O Hf O O O O Hf O O O O O Hf O Hf Hf O O O Hf O Hf O O O O Hf O Hf O O O O O O B B B O O O O O B B B O O Pm O O Pm O", "tags": "01110110011110011111010011011001010100000110011000001100011110110000110111122212122222121112121122212221112212111122212212121121121111112222212111111111111111111111", "positions_angstrom": [[8.967, 6.445, 8.361], [8.41, 7.556, 13.004], [2.788, 2.768, 11.661], [4.976, 6.773, 9.935], [9.405, 0.626, 8.247], [7.492, 5.267, 12.015], [9.461, 4.875, 10.529], [9.169, 3.607, 6.492], [5.308, 5.463, 5.533], [5.764, 3.862, 14.054], [6.076, 9.74, 14.069], [7.419, 6.879, 11.92], [3.168, 7.218, 11.848], [7.286, 8.563, 8.124], [1.901, 3.538, 7.774], [1.809, 10.407, 11.088], [8.605, 0.152, 10.784], [2.046, 4.352, 9.178], [9.67, 10.351, 9.621], [2.832, 9.733, 10.005], [4.008, 9.13, 7.613], [3.631, 4.714, 9.277], [6.119, 5.39, 7.966], [0.86, 5.498, 9.034], [4.831, 0.14, 11.852], [7.556, 0.804, 13.065], [3.455, 10.267, 8.609], [8.645, 2.739, 11.71], [2.491, 8.196, 12.949], [6.698, 5.622, 6.414], [3.082, 10.198, 5.452], [0.553, 0.344, 10.219], [2.336, 0.606, 7.785], [4.655, 10.261, 13.422], [7.866, 4.524, 6.067], [2.22, 1.26, 11.881], [9.377, 0.523, 6.62], [7.292, 7.122, 6.058], [1.704, 3.716, 6.171], [3.676, 7.601, 5.318], [1.979, 0.696, 6.19], [1.549, 9.27, 12.2], [5.877, 7.322, 12.309], [3.804, 6.419, 7.498], [4.608, 0.813, 9.132], [4.351, 4.488, 13.455], [6.587, 1.649, 10.657], [8.884, 2.026, 6.168], [8.414, 7.812, 9.035], [9.402, 3.874, 8.077], [4.685, 5.792, 8.689], [0.396, 0.261, 6.042], [1.82, 3.54, 10.587], [3.094, 3.468, 13.104], [2.661, 4.949, 5.608], [9.754, 5.168, 8.982], [0.123, 4.007, 5.81], [9.62, 4.547, 13.311], [7.873, 1.351, 11.572], [4.673, 5.071, 11.963], [7.762, 7.448, 10.462], [7.172, 8.71, 6.49], [8.85, 4.334, 11.925], [4.229, 2.571, 10.972], [8.358, 9.813, 6.122], [4.127, 9.036, 5.997], [3.829, 6.07, 5.915], [2.122, 2.226, 5.614], [4.622, 6.605, 11.508], [5.049, 1.246, 10.639], [5.762, 9.239, 5.824], [9.684, 8.771, 9.286], [5.846, 1.848, 15.252], [7.233, 3.03, 18.155], [1.246, 5.96, 15.798], [3.816, 9.389, 22.147], [0.314, 5.508, 23.627], [2.063, 1.552, 23.251], [3.553, 8.515, 18.317], [7.311, 4.145, 22.157], [5.638, 5.718, 19.404], [2.064, 6.804, 23.255], [9.054, 5.555, 21.676], [7.316, 7.952, 23.682], [9.052, 0.304, 21.664], [0.314, 7.95, 23.678], [3.988, 6.9, 19.514], [0.313, 4.142, 22.153], [7.339, 9.627, 20.035], [1.936, 2.284, 18.255], [7.295, 1.656, 19.74], [5.567, 8.274, 21.867], [5.624, 1.766, 17.922], [2.063, 5.554, 21.672], [2.012, 9.907, 18.03], [0.25, 8.692, 18.029], [7.311, 2.7, 23.68], [7.313, 9.391, 22.148], [9.06, 3.028, 21.864], [8.904, 5.683, 19.576], [9.063, 8.274, 21.864], [0.312, 9.39, 22.149], [7.308, 0.258, 23.622], [0.353, 4.668, 19.823], [7.375, 8.314, 18.447], [0.178, 1.718, 19.904], [9.059, 1.554, 23.25], [5.562, 3.028, 21.866], [2.018, 0.689, 19.6], [5.565, 5.556, 21.674], [3.859, 1.65, 19.664], [8.905, 4.471, 17.967], [0.097, 3.095, 18.355], [3.745, 9.71, 20.054], [3.815, 0.255, 23.62], [2.065, 3.025, 21.861], [0.314, 2.698, 23.673], [9.006, 0.53, 19.542], [5.561, 0.305, 21.662], [3.814, 7.949, 23.678], [7.295, 4.342, 19.935], [2.064, 8.275, 21.863], [7.284, 6.921, 19.941], [5.565, 6.804, 23.26], [5.544, 9.393, 18.177], [3.909, 2.969, 18.063], [5.562, 1.55, 23.25], [1.633, 7.39, 18.774], [3.821, 4.372, 19.947], [0.306, 0.257, 23.62], [5.553, 0.461, 19.518], [9.045, 1.92, 17.918], [2.294, 5.693, 19.553], [8.921, 9.694, 17.957], [0.238, 9.658, 19.964], [2.466, 4.861, 17.639], [7.31, 5.508, 23.638], [9.062, 6.805, 23.26], [3.81, 2.697, 23.68], [3.814, 4.141, 22.154], [2.061, 0.302, 21.668], [5.536, 4.287, 17.987], [3.814, 5.507, 23.629], [3.631, 7.94, 16.489], [1.64, 7.474, 14.082], [7.333, 3.561, 15.897], [1.519, 4.904, 16.618], [6.331, 3.115, 15.074], [7.363, 10.202, 13.834], [3.719, 2.454, 16.124], [3.78, 8.912, 13.64], [0.624, 8.206, 16.126], [9.309, 7.212, 18.373], [7.987, 7.264, 15.325], [4.46, 1.732, 15.271], [1.277, 7.298, 15.384], [8.274, 8.073, 14.284], [8.365, 9.459, 14.376], [0.6, 3.897, 16.506], [9.163, 5.082, 15.411], [3.93, 0.862, 14.346], [4.006, 5.669, 14.465], [5.322, 7.22, 15.384], [6.177, 6.848, 17.69]]}, "structure_after_r2SCAN": {"cell_angstrom": [10.5, 10.5, 29.0], "elements": "O O Si O O O O Si O O O Si O O O Si O Si Si O O O O O O O Si O Si Si O O O Si O O Si O Si O Si O O O O Si O O Si O Si O O O O Si O O Si O O Si Si O O Si Si O Si Si O O O Hf O Hf O Hf Hf Hf Hf Hf O O O O O Hf O O O O O O O Hf O Hf O Hf O Hf O O Hf O Hf O Hf O O O Hf O O O O Hf O O O O O Hf O Hf Hf O O O Hf O Hf O O O O Hf O Hf O O O O O O B B B O O O O O B B B O O Pm O O Pm O", "tags": "01110110011110011111010011011001010100000110011000001100011110110000110111122212122222121112121122212221112212111122212212121121121111112222212111111111111111111111", "positions_angstrom": [[8.967, 6.445, 8.361], [8.294, 7.638, 13.004], [2.744, 2.764, 11.619], [4.968, 6.83, 9.884], [9.405, 0.626, 8.247], [7.414, 5.33, 11.986], [9.419, 4.893, 10.522], [9.169, 3.607, 6.492], [5.308, 5.463, 5.533], [5.668, 3.845, 13.817], [5.948, 9.754, 14.049], [7.339, 6.939, 11.903], [3.078, 7.256, 11.703], [7.286, 8.563, 8.124], [1.901, 3.538, 7.774], [1.773, 10.427, 11.033], [8.63, 0.236, 10.823], [2.041, 4.355, 9.165], [9.651, 10.382, 9.635], [2.817, 9.728, 9.992], [4.008, 9.13, 7.613], [3.623, 4.725, 9.278], [6.119, 5.39, 7.966], [0.86, 5.498, 9.034], [4.815, 0.142, 11.799], [7.421, 0.845, 13.048], [3.455, 10.267, 8.609], [8.569, 2.809, 11.787], [2.381, 8.197, 12.817], [6.698, 5.622, 6.414], [3.082, 10.198, 5.452], [0.556, 0.404, 10.143], [2.336, 0.606, 7.785], [4.548, 10.264, 13.344], [7.866, 4.524, 6.067], [2.209, 1.25, 11.848], [9.377, 0.523, 6.62], [7.292, 7.122, 6.058], [1.704, 3.716, 6.171], [3.676, 7.601, 5.318], [1.979, 0.696, 6.19], [1.431, 9.289, 12.116], [5.784, 7.369, 12.284], [3.804, 6.419, 7.498], [4.608, 0.813, 9.132], [4.256, 4.527, 13.339], [6.579, 1.687, 10.623], [8.884, 2.026, 6.168], [8.414, 7.812, 9.035], [9.402, 3.874, 8.077], [4.685, 5.792, 8.689], [0.396, 0.261, 6.042], [1.781, 3.509, 10.536], [2.988, 3.521, 13.033], [2.661, 4.949, 5.608], [9.754, 5.168, 8.982], [0.123, 4.007, 5.81], [9.546, 4.693, 13.298], [7.835, 1.411, 11.586], [4.568, 5.124, 11.858], [7.721, 7.482, 10.451], [7.172, 8.71, 6.49], [8.785, 4.41, 11.93], [4.209, 2.583, 10.972], [8.358, 9.813, 6.122], [4.127, 9.036, 5.997], [3.829, 6.07, 5.915], [2.122, 2.226, 5.614], [4.551, 6.66, 11.435], [5.044, 1.274, 10.62], [5.762, 9.239, 5.824], [9.659, 8.793, 9.332], [5.662, 1.89, 15.086], [6.956, 3.085, 17.897], [0.869, 6.056, 15.654], [3.522, 9.456, 21.842], [0.02, 5.574, 23.322], [1.769, 1.619, 22.945], [3.261, 8.574, 18.013], [7.017, 4.212, 21.852], [5.345, 5.788, 19.1], [1.77, 6.871, 22.95], [8.76, 5.622, 21.37], [7.022, 8.019, 23.376], [8.758, 0.371, 21.358], [0.02, 8.017, 23.372], [3.69, 6.961, 19.215], [0.019, 4.208, 21.847], [7.055, 9.68, 19.721], [1.651, 2.318, 17.947], [7.013, 1.712, 19.468], [5.273, 8.341, 21.561], [5.337, 1.836, 17.666], [1.769, 5.621, 21.366], [1.726, 9.966, 17.725], [-0.032, 8.766, 17.704], [7.017, 2.766, 23.374], [7.019, 9.458, 21.842], [8.766, 3.095, 21.558], [8.622, 5.757, 19.287], [8.769, 8.341, 21.558], [0.018, 9.456, 21.843], [7.014, 0.324, 23.316], [0.066, 4.726, 19.54], [7.1, 8.369, 18.126], [-0.102, 1.779, 19.626], [8.765, 1.621, 22.944], [5.268, 3.095, 21.56], [1.735, 0.742, 19.296], [5.271, 5.623, 21.368], [3.566, 1.715, 19.385], [8.634, 4.537, 17.698], [-0.175, 3.144, 18.088], [3.455, 9.776, 19.751], [3.521, 0.322, 23.315], [1.771, 3.092, 21.555], [0.02, 2.765, 23.367], [8.722, 0.584, 19.241], [5.267, 0.372, 21.356], [3.52, 8.016, 23.372], [7.013, 4.414, 19.646], [1.77, 8.342, 21.558], [6.992, 6.986, 19.618], [5.271, 6.87, 22.954], [5.258, 9.455, 17.866], [3.622, 3.047, 17.802], [5.268, 1.617, 22.945], [1.335, 7.449, 18.453], [3.527, 4.443, 19.646], [0.012, 0.324, 23.314], [5.263, 0.514, 19.22], [8.767, 1.981, 17.651], [2.003, 5.773, 19.26], [8.638, 9.758, 17.649], [-0.053, 9.714, 19.655], [2.173, 4.894, 17.365], [7.016, 5.575, 23.332], [8.768, 6.872, 22.954], [3.516, 2.764, 23.374], [3.52, 4.208, 21.849], [1.767, 0.369, 21.362], [5.266, 4.347, 17.706], [3.52, 5.574, 23.324], [3.321, 7.989, 16.207], [1.536, 7.409, 13.897], [7.175, 3.605, 15.686], [1.209, 4.945, 16.366], [6.188, 3.132, 14.868], [7.235, 10.251, 13.824], [3.513, 2.58, 15.851], [3.682, 8.9, 13.513], [0.331, 8.324, 15.781], [9.047, 7.278, 18.091], [7.731, 7.336, 15.291], [4.276, 1.788, 15.088], [1.022, 7.356, 15.155], [8.113, 8.149, 14.277], [8.236, 9.527, 14.383], [0.295, 3.94, 16.224], [8.903, 5.174, 15.326], [3.76, 0.84, 14.237], [3.958, 5.691, 14.377], [5.095, 7.37, 15.177], [5.856, 6.919, 17.386]]}, "notes_on_the_results": {"known_limit": "Where our DFT code holds a lanthanide's 4f shell in the core, it uses pslibrary's PAW files with an added f projector. That projector was set by agreement with VASP, so a repeat in VASP isn't wholly independent. "}, "run_times": ["melt and quench of 2 cells with the learned potential PET-MAD, 64 runs (164 atoms): 3,337 to 7,454 s each on 4 vCPUs (AMD EPYC).", "r²SCAN relaxation in our DFT code, 128 runs (164 atoms): 127 to 736 s each on 16 vCPUs (AMD EPYC, Intel Xeon).", "HSE06 single point in our DFT code, 4 runs (164 atoms): 388 to 731 s each on 16 vCPUs (AMD EPYC, Intel Xeon)."]}